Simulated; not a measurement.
{"formula": "YMoN2", "space_group": "Pnma", "property": "relaxed structure and formation energy", "method": {"name": "r²SCAN", "program": "dft", "known_error": "On compounds other than oxides and halides in our tests, it missed measured formation enthalpies by 0.06 eV per atom and volumes by 1.6% on average. Its competing phases and elements may have used one too. Put on one zero, their energies agreed within 0.13 meV per atom in nine of ten, but about one magnetic run in fifty ended in another state."}, "notes": ["A learned potential took the relaxation's first steps, and DFT finished it. No distortion of lower symmetry was looked for, except any that an order of spins or orbitals brings, so the crystal may be unstable against one.", "The hull is built from a list of measured and predicted phases of these elements, in the same method. Most of those were relaxed by a learned potential and then loosely by DFT, which in a few left the potential's cell as it was.", "In our tests the cohesive energies of 22 transition metals missed by 0.4 eV per atom on average, and a compound carries its elements' errors in proportion.", "The states at the Fermi level are averaged over about 0.1 eV.", "A label such as N1 counts that element's sites, in the structure's order.", "The formation energy is relative to hcp Y (ferromagnetic in r²SCAN, unlike the real metal; the moments lower it by about 40 meV per atom), bcc Mo and N₂ molecules.", "Our list of phases has no other structure of this formula, so none was compared."], "structure": {"cell": {"a": 5.705, "b": 3.189, "c": 10.548}, "sites": [["Y", "4c", 0.0777, 0.25, 0.1468], ["Mo", "4c", 0.4364, 0.25, 0.9083], ["N", "4c", 0.1649, 0.25, 0.7496], ["N", "4c", 0.2589, 0.25, 0.4928]], "relaxed_in": "r²SCAN", "before_relaxation": {"source": "a calculated one from the Alexandria database", "space_group": "Pnma", "cell": {"a": 5.724, "b": 3.215, "c": 10.616}, "sites": [["Y", "4c", 0.0783, 0.25, 0.1463], ["Mo", "4c", 0.434, 0.25, 0.9067], ["N", "4c", 0.1651, 0.25, 0.75], ["N", "4c", 0.2574, 0.25, 0.4928]]}}, "values": {"formation_energy_eV_per_atom": -1.312, "energy_above_hull_meV_per_atom": 0, "cohesive_energy_eV_per_atom": 6.14, "band_gap_eV": 0.0, "states_at_fermi_level_per_eV_per_atom": 0.08, "unenhanced_sommerfeld_coefficient_mJ_per_K2_per_mol_of_atoms": 0.18, "density_g_per_cm3": 7.37, "volume_Å3_per_atom": 11.99, "magnetic_order": "none", "dimensions_of_bonding": 3, "is_polar": false, "nearest_neighbours_Å": {"Mo–N": 2.11, "Y–N": 2.34}, "neighbours": {"Y": "7 N at 2.34 to 2.46 Å, 7 Mo at 3.19 to 3.39 Å and 6 Y (2 at 3.19 and 4 at 3.59 Å)", "Mo": "5 N at 2.11 to 2.28 Å, 4 Mo (2 at 2.61 and 2 at 3.19 Å) and 7 Y at 3.19 to 3.39 Å", "N1": "2 Mo at 2.11 and 2.28 Å and 4 Y (2 at 2.38 and 2 at 2.42 Å)", "N2": "3 Mo (1 at 2.12 and 2 at 2.14 Å) and 3 Y (1 at 2.34 and 2 at 2.46 Å)"}, "lowest_mixture_of_other_formulas": [{"formula": "YN", "space_group": "Fm-3m", "share_of_atoms": 0.5, "formation_energy_eV_per_atom": -1.959, "structure_is_from": "the Materials Project"}, {"formula": "Mo5N6", "space_group": "P6_3/mcm", "share_of_atoms": 0.458, "formation_energy_eV_per_atom": -0.595, "structure_is_by_analogy": true}, {"formula": "Mo", "share_of_atoms": 0.042}], "energy_above_that_mixture_meV_per_atom": -60}, "notes_on_the_results": {"notes": ["The relaxed crystal is itself among the listed phases, one from Alexandria.", "No lower state came from starting with parallel spins.", "It has no gap, as the valence and conduction bands overlap, by at least 0.65 eV."]}, "run_times": {"relaxation_and_ground_state": ["The learned potential PET-MAD, first guess at the structure, which DFT may not use (16 atoms): 10 s on 4 vCPUs (Intel Xeon).", "r²SCAN single point, 3 runs (16 atoms): from 9 s (180 k-points, light settings) to 20 s (180 k-points, spin-polarised, light settings) on 4 vCPUs (Intel Xeon), summing to 42 s.", "r²SCAN single point, 2 runs (16 atoms): 6 s (180 k-points, spin-polarised, light settings) and 9 s (504 k-points) on 16 vCPUs.", "r²SCAN relaxation (16 atoms, 210 k-points, 6 steps): 55 s on 4 vCPUs (Intel Xeon Platinum 8259CL).", "r²SCAN single point with band energies, 3 runs (16 atoms, 240 k-points): from 12 s (bands at 7 k-points) to 59 s (bands at 225 k-points) on 4 vCPUs, summing to 84 s.", "r²SCAN single point with band energies (16 atoms, 240 k-points, bands at 655 k-points): 3 s on one H100 GPU.", "Together these used 17 vCPU-minutes and 3 s of an H100."]}}